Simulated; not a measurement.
{"formula": "BaMnO3", "space_group": "P6_3mc", "property": "relaxed structure and ground state", "method": {"name": "BEEF-vdW", "program": "VASP 6.6.1", "in_general": "The crystal is relaxed with density functional theory in VASP, a plane-wave PAW code, using BEEF-vdW, a nonlocal van der Waals functional that was trained on molecules, solids and surfaces, with spin. DFT starts from a learned potential's guess (PET-MAD or PET-OMat) where that lies near the starting structure, and from the starting structure too where the guess goes far. A few collinear magnetic orders are tried wherever a moment survives, and the relaxation keeps the starting symmetry unless such an order lowers it. All this is at 0 K, for perfectly ordered crystals, without zero-point energy, spin–orbit coupling or a Hubbard U. VASP gives the energies, forces and stresses, and our own optimiser moves the atoms and the cell, with the stress corrected for the finite cutoff."}, "caution": "Some of these results are doubtful; see the notes after them.", "values": {"volume_Å3_per_atom": 14.08, "density_g_per_cm3": 5.67, "formation_energy_eV_per_atom": -2.374, "band_gap_eV": 2.13, "least_direct_gap_eV": 2.25, "magnetic_order": "antiferromagnetic", "net_spin_moment_μB_per_formula_unit": 0.0, "largest_atomic_spin_moment_μB": 2.32}, "structure": {"cell": {"a": 5.785, "c": 4.856}, "sites": [["Ba", "2b", "1/3", "2/3", 0], ["Mn", "2a", 0, 0, 0.2297], ["O", "6c", 0.1485, 0.8515, 0.4788]], "relaxed_in": "BEEF-vdW", "starting_structure": "a calculated one from the Materials Project", "before_relaxation": {"space_group": "P6_3mc", "cell": {"a": 5.721, "c": 4.882}, "sites": [["Ba", "2b", "1/3", "2/3", 0], ["Mn", "2a", 0, 0, 0.2344], ["O", "6c", 0.1477, 0.8523, 0.4842]]}}, "measured": ["Measured at an unlisted temperature, in space group P6_3/mmc: a = 5.699 Å and c = 4.815 Å (Cussen and Battle, Chemistry of Materials 12, 831, 2000; COD 4002228). The relaxed volume is 3.9% larger. The relaxed crystal is less symmetric than the measured one: its cell's shape differs by strains of up to 0.4%, and its atoms are displaced by up to 0.08 Å."], "notes_on_the_results": {"notes": ["Relaxed BaMnO₃: space group P6_3mc, 10 atoms in the primitive cell, 14.08 Å³ per atom, 5.67 g/cm³", "Neighbours: Ba has 12 O (6 at 2.90, 3 at 2.97 and 3 at 3.14 Å) [BaO₁₂ anticuboctahedron]. Mn has 6 O at 1.92 Å and 2 Mn at 2.43 Å [MnO₆ octahedron, angles 84 to 96°]. O has 2 Mn at 1.92 Å (78° apart) and 4 Ba (2 at 2.90, 1 at 2.97 and 1 at 3.14 Å). The shortest Ba–Mn distance is 3.52 Å.", "DFT ends in this structure both from the starting structure and from a learned potential's guess.", "Formation energy: −2.374 eV per atom, from bcc Ba (space group Im-3m), α-Mn (space group I-43m, taken as ferrimagnetic, unlike the real metal) and O₂ molecules.", "Magnetism: antiferromagnetic, with no net moment. Spins are opposed in all of the Mn–Mn pairs at 2.43 Å. The spins form alternating (001) layers, 2.4 Å apart. The moments within atomic spheres, whose radii are about 0.4 of each atom's shortest bond and so grow with it, are Mn ±2.32 μB.", "This is the lowest state found from seven collinear starts. On the structure relaxed from parallel spins, rougher runs with fewer k-points give the states these energies in meV per Mn, by the share of Mn–Mn pairs that are opposed: all at 2.48 Å and 2/3 at 5.79 Å, −170; this order (all at 2.48 Å and none at 5.79 Å), −168; half at 2.48 Å and 2/3 at 5.79 Å, −89; half at 2.48 Å and none at 5.79 Å, −87; parallel, 0. With each relaxed and with the full k-points, this state lies 186 meV per Mn below parallel spins. The order that is lowest in the list has no final run to set against this one, so the pattern of the opposed spins is in doubt. The list leaves out further states, from −2.0 up.", "Band gap (BEEF-vdW): 2.13 eV, indirect, from L to M. The least direct gap is 2.25 eV, at A."], "on_the_method": {"caveats": ["The order that is lowest in the list has no final run to set against this one, so the pattern of the opposed spins is in doubt."]}}, "run_times": {"this_calculation": ["The learned potential PET-OMat, first guess at the structure, which DFT may not use (10 atoms): 10 s on 4 vCPUs (Intel Xeon).", "VASP, BEEF-vdW single point, 9 runs (10 atoms): from 20 s (80 k-points, light settings) to 2.6 min (6×6×6 k-mesh, spin-polarised) on 16 vCPUs, summing to 11 min.", "VASP, BEEF-vdW single point, 4 runs (20 atoms, spin-polarised, light settings): from 90 s (48 k-points) to 3.0 min (40 k-points) on 32 vCPUs, summing to 8.5 min.", "The learned potential PET-OMat, finite-difference Hessian to precondition DFT's relaxation, 6 runs: from 9 s to 10 s (both of those: 10 atoms) on 4 vCPUs (Intel Xeon), summing to 56 s.", "VASP, BEEF-vdW relaxation, 5 runs (10 atoms, spin-polarised): from 3.6 min (4×4×4 k-mesh, 3 steps) to 4.8 min (4×4×4 k-mesh, 4 steps) on 16 vCPUs, summing to 21 min.", "VASP, BEEF-vdW relaxation (20 atoms, 24 k-points, spin-polarised, 4 steps): 5.4 min on 32 vCPUs (Intel Xeon).", "VASP, BEEF-vdW single point with band energies, 2 runs (10 atoms, 150 k-points, spin-polarised): 4.4 min (bands at 84 k-points) and 7.4 min (bands at 194 k-points) on 16 vCPUs (AMD EPYC).", "Together these used 19 vCPU-hours."]}}